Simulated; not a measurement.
{"formula": "Hg4SiSe6", "space_group": "Cc", "property": "orbital make-up of the electronic states", "method": {"name": "r²SCAN+rVV10, with Löwdin's projections of the states", "program": "our DFT code", "known_error": "In our tests on 61 crystals, our DFT code and VASP agreed within 0.05 eV on a centre and 1 point on a share nine times in ten, but another choice of orbitals often changes a share by 10 to 60% of itself, and typically moves a centre by 0.1 eV, or by 0.3 for an early metal's d and 0.7 for a metal's p."}, "notes": ["Our DFT code projects the states on free atoms' orbitals, made orthogonal by Löwdin's method, and our own script averages over energy, so counts and shares are approximate.", "A shell's centre is the mean energy of the middle 80% of its filled states, over all its element's atoms, and its marks are the means around their 10% and 90% points. Its count includes its share of the bonds, so a formally empty shell has one too.", "Energies are from the valence-band top, and states are counted down to −17 eV. A shell may have gaps between its marks, so its centre is a mean and needn't be a level. Weight in a distant band can pull a mark far out, and the centre too.", "The shares of the highest filled and the lowest empty state are means over any states that are degenerate with them. Those within 0.3 eV can differ, since a flatter band nearby can outweigh that state.", "These states are calculated without spin–orbit coupling, which would split Hg 5d and Se 4p."], "caution": "Some of these results are doubtful; see the notes after them.", "structure": {"cell": {"a": 12.873, "b": 7.449, "c": 12.806, "beta": 109.63}, "sites": [["Hg", "4a", 0, 0.0388, 0], ["Hg", "4a", 0.1195, 0.2992, 0.3468], ["Hg", "4a", 0.3047, 0.3855, 0.6949], ["Hg", "4a", 0.3204, 0.0862, 0.0205], ["Si", "4a", 0.0555, 0.2378, 0.7596], ["Se", "4a", 0.0968, 0.4813, 0.6731], ["Se", "4a", 0.1286, 0.279, 0.946], ["Se", "4a", 0.132, 0.0056, 0.2105], ["Se", "4a", 0.3142, 0.2634, 0.5043], ["Se", "4a", 0.3704, 0.2527, 0.2171], ["Se", "4a", 0.4296, 0.2476, 0.886]], "relaxed_in": "r²SCAN+rVV10", "starting_structure": "a measured one from the Crystallography Open Database"}, "values": {"filled_shells": {"Hg 5d": {"electrons_per_atom": 10.0, "centre_eV": -6.38, "lower_mark_eV": -6.8, "upper_mark_eV": -5.3}, "Si 3p": {"electrons_per_atom": 2.3, "centre_eV": null, "lower_mark_eV": null, "upper_mark_eV": -2.4}, "Se 4p": {"electrons_per_atom": 4.8, "centre_eV": -2.34, "lower_mark_eV": -6.0, "upper_mark_eV": -0.5}}, "shares_within_0.3_eV_of_the_valence_band_top_percent": {"Se 4p": 90, "Hg 5d": 7, "the rest": 3}, "shares_within_0.3_eV_of_the_conduction_band_bottom_percent": {"Se 4p": 44, "Hg 5d": 3, "the rest": 53}, "shares_of_the_highest_filled_state_percent": {"Se 4p": 88, "Hg 5d": 9, "the rest": 4}, "shares_of_the_lowest_empty_state_percent": {"Se 4p": 41, "Hg 5d": 3, "the rest": 57}}, "ground_state": {"method": "r²SCAN+rVV10", "program": "our DFT code", "energy_above_hull_meV_per_atom": 6, "magnetic_order": "none"}, "notes_on_the_results": {"notes": ["Part of Si 3p lies far down, among the s bands, which pull its lower mark down to −12.9 eV, and can pull its centre too, which comes out at −6.13 eV, so neither is given as a value.", "The rest of the states lies in shells that aren't named, such as most elements' outer s, or in no orbital, as between the atoms. At the conduction-band bottom it is so large that the named shells are a poor description. Most metals' empty p shells aren't projected on, so their neighbours' counts and shares take in part of that weight.", "The remaining notes are on the crystal's structure and ground state.", "The ground state's band edges weren't searched for again with spin–orbit coupling, so its gap with that may be too wide.", "In r²SCAN+rVV10, a gap as narrow as this crystal's is often half the real one, or less."]}, "run_times": {"this_property": ["Our DFT code, r²SCAN+rVV10 single point with density of states (22 atoms, 5×5×5 k-mesh, 9×9×9 k-mesh for the density of states): 6.0 min on 16 vCPUs (AMD EPYC)."]}}